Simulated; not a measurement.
{"formula": "Tl2CoBr2F2", "space_group": "C2/m", "property": "band gap", "method": {"name": "HSE06, without phonons or spin–orbit coupling, but for the values that name the coupling", "program": "dft", "known_error": "In our tests on 44 magnetic insulators of 3d metals, HSE06 missed the measured gap, mostly an edge of absorption, by 0.7 eV on average, and was usually too wide."}, "notes": ["Whether the gap is direct is judged in the zone of the magnetic cell, which is twice as large as the crystal's primitive cell and folds its bands.", "Excitations within a partly filled d shell can absorb light far below this gap.", "That is with the moments along c, and is only an estimate, since a magnet's band edges may be other states in the two methods.", "The remaining notes are on the crystal's structure and ground state.", "r²SCAN+U+rVV10 can choose the wrong magnetic order, or give one to a crystal that really has none."], "caution": "Some of these results are doubtful; see the notes after them.", "values": {"band_gap_eV": 3.91, "gap_type": "indirect", "least_direct_gap_eV": 4.02, "band_gap_with_spin_orbit_eV": 3.87, "sizes_of_the_largest_moments_within_atomic_spheres_μB": {"Co": 2.55}}, "structure": {"cell": {"a": 12.507, "b": 3.89, "c": 7.864, "beta": 122.93}, "sites": [["Tl", "4i", 0.1723, 0, 0.7198], ["Co", "2a", 0, 0, 0], ["Br", "4i", 0.4412, 0, 0.7328], ["F", "4i", 0.1745, 0, 0.0603]], "relaxed_in": "r²SCAN+U+rVV10 (U = 2.3 eV on Co)", "starting_structure": "a calculated one from the Alexandria database"}, "ground_state": {"method": "r²SCAN+U+rVV10", "program": "dft", "energy_above_hull_meV_per_atom": 70, "band_gap_eV": 2.96, "band_gap_with_spin_orbit_eV": 2.92, "magnetic_order": "antiferromagnetic"}, "notes_on_the_results": {"notes": ["Those differ slightly, which adds to the error of any difference between the runs, and can by itself fail a check.", "HSE06 was started in more than one way, since it can stay in whichever state of an open shell it begins with.", "The run that is given began from a filling of the orbitals that a search in PBEsol+U had found, with a U on the d or f orbitals in its semilocal first stage alone.", "It ends 2.6 meV per atom below the state that HSE06 reaches from r²SCAN+U+rVV10's moments alone, on the same structure.", "The gap with spin–orbit coupling is HSE06's, less the 0.04 eV that the coupling takes from the gap in r²SCAN+U+rVV10 on this structure."]}, "run_times": {"this_property": ["HSE06 single point with band energies (14 atoms, 36 k-points, bands at 6 k-points, spin-polarised): 72 s on 16 vCPUs (Intel Xeon).", "PBEsol+U single point (14 atoms, 12 k-points, spin-polarised): 26 s on 4 vCPUs (Intel Xeon).", "PBEsol+U single point (14 atoms, 12 k-points, spin-polarised): 7 s on 16 vCPUs (Intel Xeon).", "PBEsol+U search for the lowest filling of the orbitals (14 atoms, 12 k-points, spin-polarised, light settings): 51 s on 4 vCPUs (Intel Xeon).", "HSE06 single point with band energies (14 atoms, 36 k-points, bands at 6 k-points, spin-polarised): 4.4 min on 16 vCPUs (Intel Xeon).", "Together these used 96 vCPU-minutes."]}}